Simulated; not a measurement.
{"formula": "ScSnSe3", "space_group": "Cmc2_1", "property": "Seebeck coefficient against doping and temperature", "of": {"carriers": "electrons"}, "method": {"name": "Boltzmann equation at a constant relaxation time, on r²SCAN's bands with spin–orbit coupling and without rVV10", "program": "The DFT code and BoltzTraP2 26.3.1", "known_error": "In our tests on six undoped semimetals at 300 K, it had the wrong sign in four, and missed the measured coefficients by 9 to 177 μV/K. In later tests with the DFT code on ScAs and WSi₂, whose bands overlap by over 1 eV, it had the right signs, and missed their small coefficients by up to 7 μV/K. Our only test on a doped crystal whose bands overlap by over 0.1 eV in r²SCAN was Cu₃SbSe₄, which is really a semiconductor, and there it missed measured coefficients by up to 340 μV/K. Our checks add no k-points between the lines that a note describes, so a value can occasionally be off by several times what they show, above all where many bands cross near an edge, as in a supercell."}, "notes": ["Each mass is that of one parabolic band with as many electrons and the same conductivity or Seebeck coefficient. Those are of the electrons alone, and count the undoped crystal's own among them.", "While one sign of carrier conducts, the coefficient depends on how the relaxation time changes with energy, and not on its length. The second set of values has scattering in proportion to the density of states, which in doped crystals missed measurements by more, nearly always falling short, and sometimes had the wrong sign. Among undoped semimetals it had the measured sign in CoSi, NbP, NbAs, TaAs and ScAs, but on r²SCAN's bands not in Fe₂VAl.", "Doping only moves the Fermi level in the static crystal's bands, which is crude at 10²¹ per cm³. Phonon drag and polarons are left out, and whether the crystal can be so doped or so heated isn't calculated."], "caution": "Some of these results are doubtful; see the notes after them.", "values": {"net_doping_per_cm3": [1e+18, 1e+19, 1e+20, 1e+21], "seebeck_coefficient_microvolt_per_K": {"300 K": [2, 2, 2, 0], "600 K": [2, 2, 2, 2], "900 K": [1, 1, 2, 4]}, "seebeck_coefficient_with_scattering_by_density_of_states_microvolt_per_K": {"300 K": [0, 0, 1, 5], "600 K": [-1, -1, 0, 8], "900 K": [-4, -4, -3, 9]}, "seebeck_coefficient_by_axis_microvolt_per_K": {"a": {"300 K": [3, 3, 3, 2], "600 K": [4, 4, 4, 5], "900 K": [4, 4, 4, 8]}, "b": {"300 K": [4, 4, 4, 6], "600 K": [10, 10, 10, 12], "900 K": [20, 20, 20, 18]}, "c": {"300 K": [1, 1, 2, 0], "600 K": [1, 1, 1, 1], "900 K": [0, 0, 0, 2]}}, "conductivity_over_relaxation_time_1e18_per_ohm_m_s": {"300 K": [120, 120, 120, 120], "600 K": [120, 120, 120, 120], "900 K": [120, 120, 120, 120]}, "conductivity_over_relaxation_time_by_axis_1e18_per_ohm_m_s": {"a": {"300 K": [120, 120, 120, 120], "600 K": [120, 120, 120, 120], "900 K": [120, 120, 120, 120]}, "b": {"300 K": [3.9, 3.9, 3.9, 3.7], "600 K": [4.0, 4.0, 4.0, 3.7], "900 K": [4.0, 4.0, 4.0, 3.7]}, "c": {"300 K": [250, 250, 250, 240], "600 K": [250, 250, 250, 240], "900 K": [240, 240, 240, 240]}}, "undoped_seebeck_coefficient_microvolt_per_K": {"300 K": 2, "600 K": 2, "900 K": 1}, "undoped_seebeck_coefficient_with_scattering_by_density_of_states_microvolt_per_K": {"300 K": 0, "600 K": -1, "900 K": -4}, "undoped_seebeck_coefficient_by_axis_microvolt_per_K": {"a": {"300 K": 3, "600 K": 4, "900 K": 4}, "b": {"300 K": 4, "600 K": 10, "900 K": 20}, "c": {"300 K": 1, "600 K": 1, "900 K": 0}}, "undoped_conductivity_over_relaxation_time_1e18_per_ohm_m_s": {"300 K": 120, "600 K": 120, "900 K": 120}, "undoped_conductivity_over_relaxation_time_by_axis_1e18_per_ohm_m_s": {"a": {"300 K": 120, "600 K": 120, "900 K": 120}, "b": {"300 K": 3.9, "600 K": 4.0, "900 K": 4.0}, "c": {"300 K": 250, "600 K": 250, "900 K": 240}}, "undoped_carriers_of_each_sign_per_cm3": {"300 K": 1.7e+21, "600 K": 1.7e+21, "900 K": 1.7e+21}, "fermi_level_above_the_conduction_band_bottom_eV": {"300 K": [0.95, 0.95, 0.96, 1.09], "600 K": [0.95, 0.95, 0.96, 1.08], "900 K": [0.95, 0.95, 0.96, 1.08]}, "conductivity_mass_in_electron_masses": {"300 K": [0.77, 0.78, 0.78, 0.85], "600 K": [0.78, 0.78, 0.79, 0.86], "900 K": [0.79, 0.79, 0.8, 0.88]}, "seebeck_mass_in_electron_masses": {"300 K": [0.25, 0.25, 0.26, 0.49], "600 K": [0.3, 0.3, 0.31, 0.41], "900 K": [0.31, 0.31, 0.32, 0.35]}, "overlap_of_these_bands_eV": 1.6}, "structure": {"cell": {"a": 3.895, "b": 19.248, "c": 6.895}, "sites": [["Sc", "4a", 0, 0.1676, 0], ["Sn", "4a", 0, 0.3553, 0.0091], ["Se", "4a", 0, 0.0778, 0.6941], ["Se", "4a", 0, 0.2522, 0.3225], ["Se", "4a", 0, 0.4088, 0.6537]], "relaxed_in": "r²SCAN+rVV10", "starting_structure": "a calculated one from the Alexandria database"}, "ground_state": {"method": "r²SCAN+rVV10", "program": "dft", "energy_above_hull_meV_per_atom": 76, "magnetic_order": "none"}, "notes_on_the_results": {"notes": ["The undoped crystal's own electrons and holes change the coefficient by 10 μV/K or more up to 10²⁰ per cm³ at 300 K, up to 10²¹ at 600 K and up to 10²¹ at 900 K, and the second set's often at heavier doping and lower temperature too. Those values, of which some even have their sign reversed, hang on the overlap, and on giving electrons and holes the same relaxation time. r²SCAN can close a real gap. HSE06 gives these bands no gap.", "The bands have an overlap of 1.60 eV, against an overlap of 1.61 eV without spin–orbit coupling. A narrow gap or an overlap can change much with the method, and these results with it.", "Within 0.3 eV of their bottom, the conduction bands have minima at the zone-boundary point k = (0.5, 0.5, 0.5) (one valley). Here k is in the reciprocal axes of the conventional cell. Valleys with a barrier of under 15 meV between them count as one. Where two bands cross, the interpolation can make the crossing look like a valley.", "The sums count the calculated bands' states within 1.2 eV of the band edges, with BoltzTraP2's limit on the Fermi function's argument (fd._FD_XMAX) set to 60. For the second set, our script finds the mean squared velocity at each energy in bins of 0.005 meV, on up to eight randomly shifted k-meshes.", "BoltzTraP2 interpolated the bands from 1,703 k-points that symmetry leaves distinct, and misses further points in and around the overlap by about 2 meV. The crystal's lattice planes lie up to 9.6 Å apart, so each k-point near a band edge was put on a line of 16 across the zone, at right angles to those planes. As a check, the sums were repeated with lines of half as many, and with a Fourier series that is smoother from one line to the next, and on a coarser mesh of the interpolated bands, each time with other random shifts. That changes the given tables of Seebeck coefficients and conductivities by 1% or less, with a coefficient's size taken as at least 86 μV/K and at most 500.", "If the real crystal has a gap, even HSE06 may leave it too narrow or closed, since the structure was relaxed without one, which can move the bonds that set it.", "The undoped values hang on the overlap, and the coefficient above all on the assumption that electrons and holes have the same relaxation time. At 600 and 900 K the two sets disagree even in its sign, so the bands alone don't settle it.", "The values without an axis are for grains of all orientations side by side. It can conduct under 5% as well along b as it does at best, so the coefficient there is of little use, and a few carriers of the other sign can set it.", "No doping that was calculated gives the coefficient the carriers' own sign, so they have no power factor."]}, "run_times": {"this_property": ["r²SCAN single point, 2 runs (10 atoms): 10 s (36 k-points) and 42 s (360 k-points) on 4 vCPUs (AMD EPYC).", "r²SCAN single point with band energies (10 atoms, 200 k-points, bands at 168 k-points): 22 s on 16 vCPUs (AMD EPYC).", "r²SCAN+SOC single point with band energies, 5 runs (10 atoms, 240 k-points): from 49 s (bands at 128 k-points) to 2.0 min (bands at 209 k-points) on 16 vCPUs, summing to 6.8 min.", "r²SCAN+SOC single point with band energies, 4 runs (10 atoms, 240 k-points): from 2.8 min (bands at 246 k-points) to 4.7 min (bands at 245 k-points) on 16 vCPUs (Intel Xeon), summing to 15 min.", "BoltzTraP2, band interpolation and Boltzmann transport, 4 runs (10 atoms, 24 bands): from 53 s to 2.1 min (both of those: 1,703 irreducible k-points) on 4 vCPUs (Intel Xeon), summing to 5.8 min.", "BoltzTraP2, band interpolation and search for valleys (10 atoms, 24 bands, 728 irreducible k-points): 12 s on 4 vCPUs (Intel Xeon).", "Together these used 6.5 vCPU-hours."]}}